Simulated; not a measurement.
{"formula": "Sr3Fe2RuO9", "space_group": "P-3m1", "property": "orbital make-up of the electronic states", "method": {"name": "r²SCAN+U (U = 2.5 eV on Fe), with Löwdin's projections of the states", "program": "our DFT code", "known_error": "In our tests on eleven compounds of Cr to Ni, VASP's U, which acts on other orbitals than our DFT code's, gave the d states 1 to 9 points more of the valence edge, in one made the lowest empty state another band's, and moved the d states' centre up by up to 0.4 eV and the anion's p down by up to 0.6 in the five where those were compared, while another choice of orbitals often changes a share by 10 to 60% of itself."}, "notes": ["Our DFT code projects the states on free atoms' orbitals, made orthogonal by Löwdin's method, and our own script averages over energy, so counts and shares are approximate.", "A shell's centre is the mean energy of the middle 80% of its filled states, over all its element's atoms, and its marks are the means around their 10% and 90% points. Its count includes its share of the bonds, so a formally empty shell has one too.", "What a shell has below the lowest energy that is counted, as in the 2s bands of N, O and F, is left out, so its count can be short.", "Energies are from the Fermi level, and states are counted down to −12 eV. A shell may have gaps between its marks, so its centre is a mean and needn't be a level. Weight in a distant band can pull a mark far out, and the centre too.", "The U lowers the filled states of the shell that it acts on and raises the empty ones, so these figures depend on its size.", "Densities of states are of both spins, and are converged to about 5%, except beside narrow peaks and in dips. Those at the Fermi level are averaged over about 0.1 eV, so beside a steep edge they take in its tail.", "The rest of the states lies in shells that aren't named, such as most elements' outer s, or in no orbital, as between the atoms. Most metals' empty p shells aren't projected on, so their neighbours' counts and shares take in part of that weight.", "The empty d shell of Sr is projected on for the shares, and not for the counts.", "The d shell of Sr is wide enough to take in part of the neighbours' states, so its weight at the Fermi level can be too high.", "The remaining notes are on the crystal's structure and ground state.", "r²SCAN+U can choose the wrong magnetic order, or give one to a crystal that really has none."], "caution": "The crystal's structure or ground state is in some doubt; see the notes after the results.", "structure": {"cell": {"a": 5.513, "c": 6.772}, "sites": [["Sr", "1a", 0, 0, 0], ["Sr", "2d", "1/3", "2/3", 0.3293], ["Fe", "2d", "1/3", "2/3", 0.838], ["Ru", "1b", 0, 0, 0.5], ["O", "3e", 0.5, 0, 0], ["O", "6i", 0.1655, 0.8345, 0.665]], "relaxed_in": "r²SCAN+U (U = 2.5 eV on Fe)", "starting_structure": "a calculated one from the Alexandria database"}, "values": {"filled_shells": {"Fe 3d": {"electrons_per_atom": 5.6, "centre_eV": -6.37, "lower_mark_eV": -7.8, "upper_mark_eV": -2.5}, "Ru 4d": {"electrons_per_atom": 5.5, "centre_eV": -4.76, "lower_mark_eV": -6.9, "upper_mark_eV": -0.6}, "O 2p": {"electrons_per_atom": 5.1, "centre_eV": -3.13, "lower_mark_eV": -6.2, "upper_mark_eV": -1.2}}, "states_at_the_fermi_level_per_eV_per_atom": 0.07, "mean_states_per_eV_per_atom_in_ranges_from_the_fermi_level": {"−1.5 to 0 eV": 0.39, "−0.3 to 0 eV": 0.083, "0 to 0.3 eV": 0.15, "0 to 1.5 eV": 0.21}, "shares_at_the_fermi_level_percent": {"O 2p": 72, "Fe 3d": 20, "Ru 4d": 4, "the rest": 4}, "states_at_the_fermi_level_per_eV_per_atom_of_its_element": {"Sr 4d": 0.001, "Fe 3d": 0.11, "Ru 4d": 0.04, "O 2p": 0.084}}, "ground_state": {"method": "r²SCAN+U", "program": "our DFT code", "energy_above_hull_meV_per_atom": 17, "magnetic_order": "ferrimagnetic"}, "notes_on_the_results": {"notes": ["Within 1.5 eV of the Fermi level the density of states, per eV and atom and averaged over about 0.1 eV, is highest (0.66) at −1.20 eV. Unaveraged, it is under 0.002, as in a gap or a very light band, from about +0.51 to +0.86 eV.", "The remaining notes are on the crystal's structure and ground state.", "The electrons with a U may settle in several states, and this is the lowest that a search found in this cell.", "The crystal comes out as a metal with its U, which suits insulators: a U favours moments, and an order of charges or orbitals that would open a gap can be missed.", "The ground state leaves out spin–orbit coupling, which is strong on Ru, and can change or remove the moments, and with them the order and any gap."]}, "run_times": {"this_property": ["Our DFT code, r²SCAN+U single point with density of states, 2 runs (15 atoms, 384 k-points, 1,960-point k-mesh for the density of states, spin-polarised): 46 to 81 s each on 16 vCPUs (AMD EPYC).", "Of these, the runs added for the analysis of the shells (methods run: r²SCAN+U) used 12 vCPU-minutes.", "Of these, the runs added for the analysis of the Fermi level (methods run: r²SCAN+U) used 22 vCPU-minutes.", "A calculation may also rest on runs that weren't added for it."]}}